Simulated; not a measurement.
{"formula": "Cd8Te7Se", "space_group": "F-43m", "property": "Seebeck coefficient against doping and temperature", "of": {"carriers": "holes"}, "method": {"name": "Boltzmann equation at a constant relaxation time, on r²SCAN's bands with spin–orbit coupling and without rVV10", "program": "The DFT code and BoltzTraP2 26.3.1", "known_error": "In our tests on 18 doped crystals with gaps under 1 eV in r²SCAN, it missed 76 measured coefficients by 24 μV/K in the median, and nine in ten by under 100."}, "notes": ["BoltzTraP2 interpolated the bands from 47 k-points that symmetry leaves distinct, and misses further points near the edges by about 1 meV.", "Each mass is that of one parabolic band with as many holes and the same conductivity or Seebeck coefficient. Those are of the holes alone, and count the undoped crystal's own among them.", "While one sign of carrier conducts, the coefficient depends on how the relaxation time changes with energy, and not on its length. The second set of values has scattering in proportion to the density of states, which in doped crystals missed measurements by more, nearly always falling short, and sometimes had the wrong sign.", "The highest power factor is sought among the dopings of 10¹⁷ to 10²¹ per cm³ that give the coefficient the carriers' own sign, and leave the Fermi level within 0.5 eV of the gap.", "Doping only moves the Fermi level in the static crystal's bands, which is crude at 10²¹ per cm³. Phonon drag and polarons are left out, and whether the crystal can be so doped or so heated isn't calculated.", "The remaining notes are on the crystal's structure and ground state.", "Without spin–orbit coupling, a narrow gap in r²SCAN+rVV10 of a compound of Sb, Te, Hg or Tl can be too wide as well as too narrow.", "With spin–orbit coupling a gap in r²SCAN+rVV10 is usually too narrow, so it needn't be nearer the real one than the gap without."], "caution": "Some of these results are doubtful; see the notes after them.", "structure": {"cell": {"a": 12.931}, "sites": [["Cd", "16e", 0.1254, 0.1254, 0.1254], ["Cd", "16e", 0.6201, 0.6201, 0.6201], ["Te", "4a", 0, 0, 0], ["Te", "24g", 0.5011, 0.25, 0.25], ["Se", "4b", 0.5, 0.5, 0.5]], "relaxed_in": "r²SCAN+rVV10", "starting_structure": "an ordered model of a disordered alloy, made by putting other elements into a structure from the Materials Project or the Crystallography Open Database and relaxing it with the learned potential PET-OMat"}, "values": {"net_doping_per_cm3": [1e+18, 1e+19, 1e+20, 1e+21], "seebeck_coefficient_microvolt_per_K": {"300 K": [473, 278, 112, 30], "600 K": [568, 372, 186, 56], "900 K": [476, 426, 236, 81]}, "seebeck_coefficient_with_scattering_by_density_of_states_microvolt_per_K": {"300 K": [418, 226, 72, 5], "600 K": [499, 313, 131, 19], "900 K": [-319, 327, 175, 35]}, "conductivity_over_relaxation_time_1e18_per_ohm_m_s": {"300 K": [0.049, 0.49, 4.6, 35], "600 K": [0.045, 0.45, 4.3, 33], "900 K": [0.048, 0.41, 4.0, 31]}, "undoped_seebeck_coefficient_microvolt_per_K": {"600 K": -443, "900 K": -292}, "undoped_seebeck_coefficient_with_scattering_by_density_of_states_microvolt_per_K": {"600 K": -641, "900 K": -425}, "undoped_conductivity_over_relaxation_time_1e18_per_ohm_m_s": {"600 K": 0.0019, "900 K": 0.041}, "undoped_carriers_of_each_sign_per_cm3": {"600 K": 6600000000000000.0, "900 K": 1.6e+17}, "fermi_level_below_the_valence_band_top_eV": {"300 K": [-0.08, -0.01, 0.08, 0.34], "600 K": [-0.21, -0.09, 0.05, 0.33], "900 K": [-0.37, -0.19, 0.0, 0.31]}, "conductivity_mass_in_electron_masses": {"300 K": [0.57, 0.58, 0.61, 0.82], "600 K": [0.62, 0.62, 0.65, 0.86], "900 K": [0.68, 0.68, 0.7, 0.91]}, "seebeck_mass_in_electron_masses": {"300 K": [0.85, 0.86, 0.89, 0.99], "600 K": [0.89, 0.9, 0.92, 0.95], "900 K": [0.92, 0.93, 0.94, 0.95]}, "highest_power_factor_over_relaxation_time_1e10_W_per_m_K2_s": {"300 K": 5.8, "600 K": 16, "900 K": 27}, "doping_at_that_power_factor_per_cm3": {"300 K": 7e+19, "600 K": 2e+20, "900 K": 3e+20}, "seebeck_coefficient_at_that_power_factor_microvolt_per_K": {"300 K": 130, "600 K": 137, "900 K": 148}, "gap_of_these_bands_eV": 0.77}, "ground_state": {"method": "r²SCAN+rVV10", "program": "dft", "energy_above_hull_meV_per_atom": 7, "magnetic_order": "none"}, "notes_on_the_results": {"notes": ["The undoped crystal's own electrons and holes change the coefficient by 10 μV/K or more up to 10¹⁸ per cm³ at 900 K, and the second set's often at heavier doping and lower temperature too. Those values hang on the gap, and on giving electrons and holes the same relaxation time. r²SCAN usually makes a gap too narrow. HSE06 gives these bands a gap of 1.12 eV.", "The bands have a gap of 0.77 eV, against a gap of 1.02 eV without spin–orbit coupling.", "Within 0.3 eV of their top, the valence bands have maxima at Γ (one valley, shared by 2 bands).", "The undoped values hang on the gap, and the coefficient above all on the assumption that electrons and holes have the same relaxation time. At 600 K they hold only for a perfect crystal, since a real one's defects can outnumber so few carriers. At 300 K the gap is too wide for the sums to give them.", "The remaining notes are on the crystal's structure and ground state.", "The ground state's band edges weren't searched for again with spin–orbit coupling, so its gap with that may be too wide."]}, "run_times": {"this_property": ["r²SCAN single point, 2 runs (16 atoms): 13 s (16 k-points) and 24 s (4×4×4 k-mesh) on 4 vCPUs (AMD EPYC).", "r²SCAN single point with band energies, 2 runs (16 atoms, 16 k-points): 15 s (bands at 2 k-points) and 37 s (bands at 22 k-points) on 4 vCPUs (AMD EPYC).", "r²SCAN+SOC single point with band energies, 4 runs (16 atoms, 16 k-points): from 23 s (bands at 8 k-points) to 60 s (bands at 33 k-points) on 16 vCPUs (AMD EPYC), summing to 2.4 min.", "BoltzTraP2, band interpolation and Boltzmann transport (16 atoms, 18 bands, 47 irreducible k-points): 4 s on 4 vCPUs (AMD EPYC).", "BoltzTraP2, band interpolation and search for valleys (16 atoms, 18 bands, 47 irreducible k-points): 3 s on 4 vCPUs (AMD EPYC).", "Together these used 44 vCPU-minutes."]}}